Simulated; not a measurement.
{"formula": "CaMg3Ge2", "space_group": "C2/m", "property": "band gap", "method": {"name": "HSE06, without phonons or spin–orbit coupling", "program": "dft", "known_error": "In our tests HSE06 closed several narrow gaps, of up to 0.3 eV, and an optical one of 0.75 eV. A zero can also be false where the real crystal has a lower symmetry."}, "structure": {"cell": {"a": 17.055, "b": 4.33, "c": 8.373, "beta": 119.51}, "sites": [["Ca", "4i", 0.1375, 0, 0.1993], ["Mg", "4i", 0.043, 0, 0.7085], ["Mg", "4i", 0.3195, 0, 0.0888], ["Mg", "4i", 0.3925, 0, 0.4897], ["Ge", "4i", 0.2093, 0, 0.7181], ["Ge", "4i", 0.4931, 0, 0.1469]], "relaxed_in": "r²SCAN", "starting_structure": "a calculated one from the Alexandria database"}, "values": {"band_gap_eV": 0.0}, "ground_state": {"method": "r²SCAN", "program": "dft", "energy_above_hull_meV_per_atom": 122, "band_gap_eV": 0.0, "magnetic_order": "none"}, "notes_on_the_results": {"notes": ["The valence and conduction bands overlap, by at least 0.32 eV."]}, "run_times": {"this_property": ["HSE06 single point with band energies (12 atoms, 80 k-points, bands at 12 k-points): 52 s on 16 vCPUs (Intel Xeon)."]}}